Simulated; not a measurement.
{"formula": "Sc6Ni2Ag", "space_group": "Immm", "property": "electric field gradients and quadrupole couplings", "method": {"name": "r²SCAN", "program": "our DFT code", "known_error": "In our tests on 74 crystals, 83 quadrupole couplings of various elements lay typically 10% from the measured ones, and within 25% four times in five, though small ones can be far off."}, "notes": ["The gradients are for atoms at rest. Vzz is the tensor's principal value of largest size. A coupling is the size of eQVzz/h, for the isotope's tabulated quadrupole moment Q (Stone, IAEA, INDC(NDS)-0833, 2021). A site's number counts its element's sites in the structure's order."], "caution": "Some of these results are doubtful; see the notes after them.", "structure": {"cell": {"a": 8.557, "b": 8.985, "c": 9.298}, "sites": [["Sc", "8l", 0, 0.2951, 0.229], ["Sc", "8m", 0.2042, 0, 0.1736], ["Sc", "8n", 0.2969, 0.3144, 0], ["Ni", "4g", 0, 0.143, 0], ["Ni", "4i", 0, 0, 0.3676], ["Ag", "2b", 0, 0.5, 0.5], ["Ag", "2d", 0.5, 0, 0.5]], "relaxed_in": "r²SCAN", "starting_structure": "a calculated one from the Alexandria database"}, "values": {"sites": {"Sc1": {"Vzz_1e21_V_per_m2": 2.0, "asymmetry": 0.58, "Vzz_axis": "along a", "isotope": "45Sc", "quadrupole_coupling_size_MHz": 10.7, "highest_NQR_line_MHz": 2.2}, "Sc2": {"Vzz_1e21_V_per_m2": 0.94, "asymmetry": 0.06, "Vzz_axis": "at 88° to its shortest bond (to Ni)", "isotope": "45Sc", "quadrupole_coupling_size_MHz": 5.01, "highest_NQR_line_MHz": 1.07}, "Sc3": {"Vzz_1e21_V_per_m2": -2.99, "asymmetry": 0.06, "Vzz_axis": "towards a neighbouring Ni", "isotope": "45Sc", "quadrupole_coupling_size_MHz": 15.9, "highest_NQR_line_MHz": 3.41}, "Ni1": {"Vzz_1e21_V_per_m2": 8.65, "asymmetry": 0.5, "isotope": "61Ni", "quadrupole_coupling_size_MHz": 33.9, "highest_NQR_line_MHz": 17.7}, "Ni2": {"Vzz_1e21_V_per_m2": -7.4, "asymmetry": 0.8, "isotope": "61Ni", "quadrupole_coupling_size_MHz": 29.0, "highest_NQR_line_MHz": 16.0}, "Ag1": {"Vzz_1e21_V_per_m2": 5.98, "asymmetry": 0.82}, "Ag2": {"Vzz_1e21_V_per_m2": -5.24, "asymmetry": 0.3}}}, "ground_state": {"method": "r²SCAN", "program": "our DFT code", "energy_above_hull_meV_per_atom": 29, "magnetic_order": "none"}, "notes_on_the_results": {"notes": ["The gradient at Ni1 and Ni2 is less sure than the known error says. In our repeats of gradients over 0.3 × 10²¹ V/m² that passed our other checks, our DFT code's and VASP's sizes differed by over a quarter at 17 of 48 sites of Ni and 12 of 44 of Ir, against 4% of all others.", "At Ni1, Ni2, Ag1 and Ag2, a coarser mesh of k-points may change the gradient by up to a quarter, or by 0.04 × 10²¹ V/m² where it is small.", "Where the asymmetry is near 1, Vzz's sign and axis say little."]}, "run_times": {"this_property": ["Our DFT code, r²SCAN single point with electric field gradients, 2 runs (18 atoms): 14 s (256 k-points) and 76 s (500 k-points) on 16 vCPUs."]}}